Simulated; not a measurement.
{"formula": "MgCr4S8", "space_group": "F-43m", "property": "band gap", "method": {"name": "HSE06, without phonons or spin–orbit coupling", "program": "dft", "known_error": "In our tests HSE06 and r²SCAN disagreed on which magnets are half-metals, as on Co₂MnSi and Co₂FeSi, and we have no test of one spin's gap against measurement."}, "notes": ["HSE06 exaggerates a metal's splitting of the spins, and can make a half-metal of one that really has no such gap, or no moments.", "The calculation keeps the crystal's symmetry, so it could miss a gap that needs orbitals or charges to order, or atoms to pair.", "The remaining notes are on the crystal's structure and ground state.", "Without a U, r²SCAN can turn an insulating sulfide or selenide with moments into a metal, as r²SCAN did GaV₄S₈ in our tests, though most such metals had no gap in HSE06 either.", "r²SCAN can give a metal moments that are too large, or that the real one lacks, and can choose the wrong order."], "caution": "The crystal's structure or ground state is in some doubt; see the notes after the results.", "structure": {"cell": {"a": 9.926}, "sites": [["Mg", "4a", 0, 0, 0], ["Cr", "16e", 0.3817, 0.3817, 0.3817], ["S", "16e", 0.1383, 0.1383, 0.1383], ["S", "16e", 0.6197, 0.6197, 0.6197]], "relaxed_in": "r²SCAN", "starting_structure": "a calculated one from the Materials Project"}, "values": {"band_gap_eV": 0.0, "gap_of_one_spin_eV": 2.72}, "ground_state": {"method": "r²SCAN", "program": "dft", "energy_above_hull_meV_per_atom": 81, "band_gap_eV": 0.0, "magnetic_order": "ferromagnetic"}, "notes_on_the_results": {"notes": ["The valence and conduction bands overlap, by at least 0.51 eV.", "It is a half-metal in HSE06: the minority spin has a gap of 2.72 eV, with the Fermi level about 0.3 eV above the gap's lower edge.", "In r²SCAN it is a half-metal too.", "The remaining notes are on the crystal's structure and ground state.", "The Cr ions lie on a symmetry axis and, by a rough count from the net moment, may have their d level partly filled, and no run started from a Jahn–Teller distortion that alternates from ion to ion. So r²SCAN could have missed a gap that needs such a distortion, or an order of the orbitals or charges."]}, "run_times": {"this_property": ["HSE06 single point with band energies, 2 runs (13 atoms, 4×4×4 k-mesh, bands at 3 k-points, spin-polarised): 93 s to 1.9 min each on 16 vCPUs (AMD EPYC).", "PBEsol+U single point, 6 runs (13 atoms, 2×2×2 k-mesh, spin-polarised): 4 to 8 s each on 4 vCPUs, summing to 34 s.", "PBEsol+U search for the lowest filling of the orbitals (13 atoms, 2×2×2 k-mesh, spin-polarised, light settings): 3 s on 4 vCPUs (Intel Xeon 6975P-C).", "Together these used 57 vCPU-minutes."]}}